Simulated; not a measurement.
{"material": "amorphous SiO₂/largely crystalline HfO₂ with an oxide layer of 75% V and 25% Lu", "family": "dipole layers between amorphous silica and largely crystalline hafnia", "design": {"dopant": "Lu", "codopant": "V", "share": 75}, "added_cations_1e14_per_cm2": {"Lu": 1.81, "V": 5.44}, "method": "Learned potentials made this structure. NEP89 quenched the two films, and PET-MAD relaxed them, and then, with every mass set to 25 u, melted the middle of the stack at 5000 K, held it at 3200 K for 4.5 ps, cooled it to 1400 K in 9 ps and then to 100 K, and relaxed it. r²SCAN at 500 eV (PAW, Γ point, dipole correction) then relaxed it for up to 12 steps, towards 0.12 eV/Å. Atoms tagged 0 stayed where the potentials put them, and those tagged 2 moved as one body. The undoped stacks' and crystalline oxides' values were calculated beforehand in the DFT code, with the same PAW files. A threshold shift is the vacuum step of a blank, which is the same stack with a layer of HfO₂, less this stack's.", "check_against_measurements": "This method missed its check: for six elements, differences between mean shifts were 0.32 V off, where 0.25 was allowed and predicting no change gives 0.44. That supports a large change's direction, and not its size. The other quantities are unchecked. No measured shift was compared for Lu. No measured shift was compared for V.", "limits": "There is no silicon channel, gate metal or fixed charge, and the layer was put at the interface by hand. The potentials have no explicit long-range electrostatics. PET-MAD's energies favour large dipoles more than r²SCAN's do, so it probably exaggerates differences between layers. The slab's free faces can set its gap. The melt's height is fixed by an assumed volume for each oxide, which the added thickness mostly repeats.", "note": "This is one small glass. Its step scatters from glass to glass by 0.6 to 1.2 V, depending on the layer, so only the mean of many is a prediction. A state's shares are as the DFT code divides it among the atoms, and another division would give other shares.", "zero_of_the_shifts": "The blank only adds HfO₂ to HfO₂, which should shift nothing, yet its vacuum step lies 0.26 ± 0.05 V from that of the stack with no layer, for an unknown cause. So the zero of these shifts is unsure by about that much, and those from the blank were mostly more negative than the measured ones. This layer's mean shift is negative from the blank and positive from the stack with no layer, so the calculation doesn't show which way it moves a threshold.", "threshold_shift_of_all_cells_V": {"mean": -0.112, "standard_error": 0.066, "cells": 127, "mean_from_the_stack_with_no_layer": 0.15}, "r2SCAN": {"vacuum_step_hafnia_less_silica_eV": -2.142, "slab_gap_eV": 1.717, "highest_filled_state_shares": {"Si": 0.03, "O": 0.89, "Hf": 0.0, "V": 0.0, "Lu": 0.08}, "lowest_empty_state_shares": {"Si": 0.01, "O": 0.26, "Hf": 0.01, "V": 0.72, "Lu": 0.0}, "threshold_shift_V": 0.276, "largest_force_left_eV_per_angstrom": 0.082, "dopants": {"Lu": {"effective_coordination_number": 5.02, "oxygen_bond_angstrom": 2.159, "share_of_its_oxygens_on_Si": 0.45, "share_of_its_oxygens_on_Hf": 0.27}, "V": {"effective_coordination_number": 3.89, "oxygen_bond_angstrom": 1.726, "share_of_its_oxygens_on_Si": 0.22, "share_of_its_oxygens_on_Hf": 0.52}}, "Si_O_Si_bridges": 42, "oxygens_on_one_Si": 12, "O_O_bonds": 0}, "structure_from_the_learned_potentials": {"cell_angstrom": [10.5, 10.5, 30.0], "elements": "Si O O O O Si O Si O O O O O O O O Si O O O O Si Si O Si Si Si Si O O O O O O O O O Si O O O Si Si O O O Si O Si Si Si Si O O Si O O O O O O O Si Si O O Si Si O Si O O O O O O O Hf O O O O O O Hf Hf Hf Hf Hf Hf Hf O O Hf Hf Hf Hf Hf Hf Hf Hf Hf Hf O O O O O Hf O O O Hf O O Hf O O O O O O O O O O O O O Hf O O Hf O O O O O Hf O O O O O O V O V V O O O O Lu V O O Lu O O O O O O O O O O V V", "tags": "00000110011001011111111110001000100000011011111001110100100101001111111022111212111212111222212111111221221221112122111222122212221122221112211211111111111111111111111111", "positions_angstrom": [[9.438, 1.567, 7.468], [3.667, 6.087, 7.628], [10.252, 8.343, 5.848], [7.912, 2.169, 7.621], [0.241, 3.894, 8.749], [10.44, 9.251, 11.927], [8.956, 6.418, 14.034], [0.986, 3.529, 7.376], [6.335, 0.138, 7.383], [7.215, 2.156, 11.489], [2.94, 0.53, 12.871], [3.45, 8.221, 9.151], [4.907, 9.695, 5.491], [1.603, 2.319, 10.362], [9.073, 8.654, 8.347], [0.953, 5.231, 15.898], [8.4, 7.979, 14.0], [5.872, 10.329, 11.117], [0.801, 4.827, 10.956], [4.707, 6.299, 12.115], [1.421, 8.97, 12.515], [4.807, 5.294, 10.819], [8.822, 4.823, 14.182], [9.424, 8.951, 13.151], [10.034, 4.86, 9.843], [6.342, 1.71, 7.738], [2.511, 9.424, 8.561], [1.383, 8.343, 6.051], [4.092, 5.18, 18.824], [2.467, 2.821, 7.498], [5.47, 8.047, 7.431], [5.261, 2.635, 6.922], [8.347, 4.409, 15.718], [9.355, 0.16, 6.688], [1.267, 4.969, 6.702], [10.402, 2.577, 6.612], [9.43, 6.233, 9.088], [3.481, 10.419, 5.903], [10.253, 1.352, 8.862], [1.823, 10.324, 9.671], [5.191, 6.397, 9.656], [2.72, 5.62, 6.381], [3.605, 2.012, 12.851], [8.773, 4.154, 10.591], [5.872, 1.823, 9.283], [2.834, 5.157, 13.798], [2.023, 3.722, 11.078], [7.583, 8.795, 6.102], [6.082, 9.27, 6.567], [5.886, 1.396, 10.864], [2.66, 9.544, 13.367], [8.989, 7.723, 9.674], [2.229, 6.995, 5.617], [10.437, 0.303, 11.342], [9.071, 9.065, 6.759], [2.196, 9.582, 5.332], [9.273, 5.748, 20.419], [1.453, 8.596, 7.657], [3.56, 4.339, 5.715], [7.577, 7.777, 10.39], [3.37, 10.364, 7.543], [10.17, 8.234, 10.696], [4.518, 7.212, 8.44], [3.714, 2.834, 6.402], [7.823, 4.206, 13.074], [6.149, 4.45, 11.012], [8.243, 3.334, 16.944], [7.517, 3.74, 11.542], [2.35, 3.107, 12.575], [0.744, 0.971, 10.086], [4.569, 2.092, 11.556], [3.457, 1.497, 5.472], [0.352, 9.863, 22.641], [3.857, 2.09, 22.849], [0.23, 8.388, 18.963], [0.353, 3.341, 19.36], [3.007, 0.698, 19.613], [7.355, 0.617, 24.23], [5.317, 3.738, 20.851], [7.351, 9.863, 22.643], [3.907, 8.504, 13.108], [6.136, 6.203, 20.35], [2.389, 3.496, 20.987], [5.603, 7.024, 24.661], [7.627, 4.751, 20.408], [3.855, 0.616, 24.228], [9.35, 8.571, 17.252], [7.091, 10.396, 20.587], [2.02, 7.385, 18.992], [2.103, 8.454, 23.125], [9.104, 3.208, 23.145], [9.102, 4.582, 24.614], [2.105, 1.767, 24.665], [0.601, 4.911, 20.528], [5.604, 8.454, 23.125], [0.023, 9.651, 20.61], [1.071, 3.811, 17.499], [3.792, 2.49, 19.856], [6.092, 7.835, 19.048], [4.206, 5.553, 20.788], [4.001, 9.753, 20.474], [7.353, 5.874, 24.24], [3.853, 5.874, 24.239], [5.839, 8.736, 21.028], [9.103, 7.023, 24.66], [5.602, 9.828, 24.592], [4.603, 4.358, 16.36], [2.101, 4.582, 24.614], [5.605, 3.206, 23.146], [2.212, 7.247, 14.498], [8.844, 3.22, 21.017], [2.039, 8.888, 20.884], [0.353, 5.873, 24.238], [3.997, 7.78, 19.561], [3.852, 4.614, 22.66], [0.354, 0.617, 24.228], [7.713, 0.854, 18.782], [5.388, 0.904, 20.863], [8.981, 8.61, 21.102], [0.352, 4.615, 22.659], [5.603, 4.582, 24.614], [7.354, 4.616, 22.659], [7.907, 3.841, 18.525], [0.354, 2.092, 22.85], [9.106, 9.826, 24.593], [2.102, 7.023, 24.659], [0.49, 7.707, 16.336], [3.854, 7.338, 22.844], [0.353, 7.337, 22.842], [9.104, 8.453, 23.126], [5.142, 2.148, 18.247], [4.3, 2.324, 14.232], [2.106, 3.206, 23.145], [9.105, 1.766, 24.667], [7.353, 7.337, 22.842], [7.356, 2.092, 22.851], [2.347, 9.124, 17.68], [5.868, 6.631, 17.432], [9.303, 2.034, 19.42], [5.606, 1.766, 24.668], [2.105, 9.829, 24.594], [5.289, 0.394, 16.39], [7.904, 8.397, 18.581], [3.849, 9.862, 22.64], [9.752, 2.736, 17.21], [4.432, 5.74, 17.215], [7.2, 2.142, 16.603], [3.806, 6.669, 13.662], [1.421, 4.368, 14.557], [9.044, 0.645, 20.872], [1.049, 5.607, 18.555], [6.957, 8.076, 13.368], [2.98, 6.847, 17.044], [3.882, 2.241, 16.232], [2.049, 8.087, 15.92], [2.209, 6.188, 20.73], [4.778, 6.598, 14.914], [5.997, 8.34, 11.614], [5.66, 9.869, 18.835], [8.416, 8.42, 15.572], [10.312, 10.268, 16.916], [10.312, 4.166, 13.845], [2.049, 1.14, 16.925], [3.405, 4.498, 10.571], [0.416, 0.684, 19.234], [2.786, 3.132, 18.163], [1.871, 3.041, 15.497], [2.332, 9.614, 15.006], [1.277, 0.035, 17.792], [6.184, 0.981, 17.631]]}, "structure_after_r2SCAN": {"cell_angstrom": [10.5, 10.5, 30.0], "elements": "Si O O O O Si O Si O O O O O O O O Si O O O O Si Si O Si Si Si Si O O O O O O O O O Si O O O Si Si O O O Si O Si Si Si Si O O Si O O O O O O O Si Si O O Si Si O Si O O O O O O O Hf O O O O O O Hf Hf Hf Hf Hf Hf Hf O O Hf Hf Hf Hf Hf Hf Hf Hf Hf Hf O O O O O Hf O O O Hf O O Hf O O O O O O O O O O O O O Hf O O Hf O O O O O Hf O O O O O O V O V V O O O O Lu V O O Lu O O O O O O O O O O V V", "tags": "00000110011001011111111110001000100000011011111001110100100101001111111022111212111212111222212111111221221221112122111222122212221122221112211211111111111111111111111111", "positions_angstrom": [[9.438, 1.567, 7.468], [3.667, 6.087, 7.628], [10.252, 8.343, 5.848], [7.912, 2.169, 7.621], [0.241, 3.894, 8.749], [10.461, 9.364, 11.875], [9.011, 6.655, 13.765], [0.986, 3.529, 7.376], [6.335, 0.138, 7.383], [7.275, 2.222, 11.5], [2.96, 0.666, 12.659], [3.45, 8.221, 9.151], [4.907, 9.695, 5.491], [1.664, 2.384, 10.313], [9.073, 8.654, 8.347], [0.936, 5.67, 15.684], [8.429, 8.188, 13.928], [5.943, 10.42, 11.095], [0.862, 4.912, 10.894], [4.803, 6.355, 12.069], [1.422, 9.066, 12.515], [4.872, 5.339, 10.772], [8.863, 5.082, 14.033], [9.4, 9.188, 13.075], [10.067, 4.888, 9.827], [6.342, 1.71, 7.738], [2.511, 9.424, 8.561], [1.383, 8.343, 6.051], [4.369, 5.542, 18.747], [2.467, 2.821, 7.498], [5.47, 8.047, 7.431], [5.261, 2.635, 6.922], [8.449, 4.874, 15.616], [9.355, 0.16, 6.688], [1.267, 4.969, 6.702], [10.402, 2.577, 6.612], [9.43, 6.233, 9.088], [3.481, 10.419, 5.903], [10.253, 1.352, 8.862], [1.85, 10.352, 9.667], [5.258, 6.431, 9.621], [2.72, 5.62, 6.381], [3.633, 2.141, 12.75], [8.842, 4.177, 10.615], [5.906, 1.877, 9.277], [2.778, 5.452, 13.543], [2.075, 3.806, 11.002], [7.583, 8.795, 6.102], [6.082, 9.27, 6.567], [5.952, 1.484, 10.85], [2.708, 9.708, 13.228], [9.038, 7.735, 9.672], [2.229, 6.995, 5.617], [10.481, 0.408, 11.315], [9.071, 9.065, 6.759], [2.196, 9.582, 5.332], [9.48, 6.35, 20.205], [1.453, 8.596, 7.657], [3.56, 4.339, 5.715], [7.647, 7.781, 10.431], [3.37, 10.364, 7.543], [10.215, 8.296, 10.679], [4.518, 7.212, 8.44], [3.714, 2.834, 6.402], [7.814, 4.361, 13.044], [6.205, 4.488, 10.951], [8.438, 3.815, 16.838], [7.561, 3.807, 11.529], [2.403, 3.247, 12.512], [0.795, 1.036, 10.052], [4.64, 2.215, 11.499], [3.457, 1.497, 5.472], [0.708, 10.488, 22.496], [4.212, 2.714, 22.704], [0.481, 9.04, 18.808], [0.647, 3.888, 19.228], [3.351, 1.477, 19.794], [7.711, 1.242, 24.084], [5.663, 4.297, 20.746], [7.707, 10.487, 22.497], [3.941, 8.647, 12.934], [6.395, 6.732, 20.191], [2.73, 4.237, 20.826], [5.959, 7.648, 24.515], [7.852, 5.288, 20.297], [4.21, 1.24, 24.083], [9.515, 8.97, 17.151], [7.588, 10.751, 20.385], [2.269, 7.981, 18.907], [2.459, 9.079, 22.98], [9.46, 3.832, 23.0], [9.458, 5.206, 24.469], [2.461, 2.392, 24.52], [0.796, 5.495, 20.378], [5.96, 9.078, 22.98], [0.416, 10.308, 20.45], [1.264, 4.39, 17.357], [4.069, 3.268, 19.639], [6.277, 8.336, 18.902], [4.408, 6.191, 20.663], [4.427, 10.462, 20.334], [7.709, 6.498, 24.094], [4.209, 6.499, 24.094], [6.184, 9.213, 20.872], [9.459, 7.647, 24.515], [5.958, 10.453, 24.447], [4.886, 4.724, 16.272], [2.457, 5.206, 24.469], [5.961, 3.83, 23.001], [2.34, 7.484, 14.488], [9.219, 3.853, 20.879], [2.371, 9.502, 20.707], [0.709, 6.498, 24.093], [4.262, 8.216, 19.478], [4.208, 5.238, 22.515], [0.71, 1.242, 24.083], [8.004, 1.358, 18.633], [5.932, 1.303, 20.774], [9.344, 9.274, 20.944], [0.708, 5.24, 22.513], [5.959, 5.206, 24.468], [7.71, 5.24, 22.514], [8.124, 4.324, 18.415], [0.71, 2.716, 22.704], [9.462, 10.451, 24.448], [2.458, 7.648, 24.513], [0.731, 8.114, 16.369], [4.21, 7.962, 22.698], [0.708, 7.961, 22.696], [9.46, 9.077, 22.98], [5.387, 2.64, 18.109], [4.313, 2.448, 14.137], [2.461, 3.83, 23.0], [9.46, 2.39, 24.522], [7.709, 7.961, 22.697], [7.712, 2.716, 22.706], [2.605, 9.622, 17.55], [6.143, 7.003, 17.339], [9.57, 2.623, 19.264], [5.962, 2.391, 24.522], [2.461, 10.453, 24.448], [5.566, 0.863, 16.261], [8.1, 9.044, 18.561], [4.205, 10.487, 22.495], [9.972, 3.273, 17.093], [4.709, 6.12, 17.106], [7.44, 2.601, 16.475], [3.88, 6.871, 13.541], [1.422, 4.712, 14.404], [9.434, 1.267, 20.717], [1.304, 6.18, 18.439], [6.945, 8.295, 13.396], [3.287, 7.281, 16.991], [4.052, 2.638, 16.143], [2.285, 8.405, 15.853], [2.405, 6.807, 20.634], [4.832, 6.804, 14.822], [6.048, 8.433, 11.573], [5.813, 10.362, 18.65], [8.566, 8.558, 15.522], [10.362, 10.677, 16.646], [10.328, 4.37, 13.728], [2.229, 1.489, 16.666], [3.462, 4.574, 10.502], [0.72, 1.238, 18.932], [2.971, 3.628, 17.928], [2.016, 3.52, 15.435], [2.542, 9.883, 14.877], [1.361, 0.418, 17.491], [6.44, 1.468, 17.508]]}, "run_times": ["melt and quench of 2 cells with the learned potential PET-MAD, 64 runs (170 atoms): 2,165 to 5,495 s each on 4 vCPUs (AMD EPYC, Intel Xeon).", "r²SCAN relaxation, 128 runs (170 atoms): 115 to 897 s each on 16 vCPUs (AMD EPYC, Intel Xeon).", "HSE06 single point, 4 runs (170 atoms): 672 to 1,406 s each on 16 vCPUs (AMD EPYC, Intel Xeon)."]}